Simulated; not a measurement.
{"formula": "MnZn3", "space_group": "Pm-3m", "property": "Raman spectrum", "method": {"name": "harmonic modes at Γ, from force constants by displacements in r²SCAN", "program": "The DFT code, with our own scripts for the modes and their symmetries", "known_error": "In our tests on 8 metals, half of 23 measured Raman lines were met within 2.1%, but three were 13 to 15% off."}, "notes": ["The magnetic order has less symmetry than the atoms, and the modes are averaged over its domains, so any splitting that it causes is left out.", "Scattering by magnons is left out.", "The k-points can move a metal's low modes far: in our tests a denser mesh raised one by half in one metal, and made a large imaginary one real in another.", "The remaining notes are on the crystal's structure and ground state.", "r²SCAN can give a metal moments that are too large, or that the real one lacks, and can choose the wrong order."], "caution": "The crystal's structure or ground state is in some doubt; see the notes after the results.", "structure": {"cell": {"a": 3.809}, "sites": [["Mn", "1a", 0, 0, 0], ["Zn", "3c", 0, 0.5, 0.5]], "relaxed_in": "r²SCAN", "starting_structure": "a measured one from the Crystallography Open Database"}, "values": {"lines_allowed_by_symmetry": 0, "strongest_line_cm-1": null, "strongest_line_percent_of_area": null, "strongest_line_efficiency_1e-9_per_cm_per_sr": 0, "total_efficiency_1e-9_per_cm_per_sr": 0, "lines": [], "optical_modes_by_where_symmetry_allows_them": {"infrared": "2T1u", "neither Raman nor infrared": "T2u"}}, "ground_state": {"method": "r²SCAN", "program": "dft", "energy_above_hull_meV_per_atom": 0, "magnetic_order": "antiferromagnetic"}, "notes_on_the_results": {"notes": ["There is no first-order Raman line. Weaker scattering by pairs of phonons isn't calculated.", "A separate calculation of its harmonic spectrum, by frozen waves, found no imaginary mode at its own wavevectors.", "The remaining notes are on the crystal's structure and ground state.", "In its magnetic order, a distortion strains the crystal by up to 0.4%, which is averaged out in the structure that is given."]}, "run_times": {"this_property": ["r²SCAN finite-difference Γ-point phonons with their ground state (8 atoms, 784 k-points, spin-polarised): 4.8 min on 16 vCPUs (AMD EPYC)."]}}